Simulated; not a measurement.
{"formula": "Mg2RuRhAs2", "space_group": "Ibam", "property": "plasma frequency and Fermi velocity", "method": {"name": "r²SCAN", "program": "The DFT code and BoltzTraP2 26.3.1", "known_error": "In our tests on 28 metals, its plasma frequencies missed the measured ones by 13% in the median and were mostly too high, most of all in the magnets Fe and FeSn, at 1.7 and 2.6 times the measured."}, "notes": ["BoltzTraP2 interpolated the bands from 1173 irreducible k-points. The sums over the Fermi surface are at 300 K, without spin–orbit coupling. The plasma frequency is Drude's, unscreened. All electrons are taken to have one mean free path λ, which isn't calculated. Correlations that make electrons heavier are left out."], "structure": {"cell": {"a": 5.786, "b": 12.12, "c": 5.789}, "sites": [["Mg", "8j", 0.2397, 0.345, 0], ["Ru", "4a", 0, 0, 0.25], ["Rh", "4b", 0.5, 0, 0.25], ["As", "8j", 0.2368, 0.1223, 0]], "relaxed_in": "r²SCAN", "starting_structure": "a calculated one from the Alexandria database"}, "values": {"plasma_frequency_eV": 2.74, "rms_fermi_velocity_1e5_m_per_s": 3.41, "resistivity_times_mean_free_path_1e-16_ohm_m2": 23.8, "lowest_plasma_frequency_eV": 2.64, "highest_plasma_frequency_eV": 2.81, "resistivity_times_mean_free_path_along_best_axis_1e-16_ohm_m2": 22.4, "resistivity_times_mean_free_path_along_worst_axis_1e-16_ohm_m2": 27.1}, "ground_state": {"method": "r²SCAN", "program": "dft", "energy_above_hull_meV_per_atom": 83, "magnetic_order": "none"}, "notes_on_the_results": {"notes": ["The plasma frequency is 2.81 eV along c, 2.76 along a and 2.64 along b, with a root mean square of 2.74. On their own k-mesh, these sums have 0.42 states per eV and atom at the Fermi level.", "The resistivity times λ is 22.4 × 10⁻¹⁶ Ω m² along a, 22.6 along c and 27.1 along b, with a harmonic mean of 23.8."]}, "run_times": {"this_property": ["r²SCAN single point with band energies, 7 runs (12 atoms, 245 k-points): from 13 s (bands at 66 k-points) to 42 s (bands at 1,173 k-points) on 16 vCPUs (AMD EPYC), summing to 2.8 min.", "BoltzTraP2, band interpolation and Boltzmann transport, 4 runs (12 atoms, 6 bands): from 3 s (66 irreducible k-points) to 8 s (1,173 irreducible k-points) on 4 vCPUs (Intel Xeon), summing to 20 s.", "Together these used 46 vCPU-minutes."]}}